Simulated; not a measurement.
{"series": "Cl atoms in place of O in amorphous In–Ga–Zn oxides with In:Ga = 1:3", "what_changes": "Zn's share of the cations, and the rate of cooling where the members' names differ in it", "about": "These values are gathered from the members' own records, and the series may have further members that aren't given here. A pair of members is compared in the methods that have both. The methods disagree on it if two put it in opposite orders, each by more than any stated margin, and it's otherwise too close to tell if one is within that margin. Signs are counted likewise. A percentage is null where the mean size is within the margin. Agreement between methods doesn't show that they're right.", "quantities": [{"quantity": "the mean over sites of the barrier of the lowest hop found at charge +1 (Cl moves to another place), in eV", "methods_and_checks": ["Plane-wave PAW DFT in our DFT code, in periodic amorphous cells of about 72 metal atoms that a learned potential quenched and r²SCAN relaxed. r²SCAN found the structures, and the hybrids are single points there. DD-PBE0 has 1/ε∞ of exact exchange, and HISS is a double range-separated hybrid. Each site is an O that was chosen at random, apart from its cell's others. \"HSE06, relaxed\" is no single point, but has each structure converged again in HSE06. At each charge DFT relaxed starting structures about the site. Where a first round of those gave a form of the wanted sort, with an even number of electrons, a learned potential proposed more. The lowest form of that sort was taken, which needn't be the lowest in the cell. Where hops were searched, it then settled, step by step, into any lower minimum that it reaches with its charge kept, either over less than 0.2 eV or, if that minimum is no hop away, by a way no higher than its lowest hop. The film wasn't annealed about it. At +1 it's the ion Cl⁻ at the chosen O's site, or within 2.5 Å of it. At −1, r²SCAN searched for a form that traps two further electrons on metals, of which one lies within 4.2 Å of that site or of the ion. Where there is none, or the level (+1/−1) lies over the conduction edge, it's a shallow donor as far as this search shows, and any such trap is at most metastable. Its starts had the ion at or beside its site, so that form and level are for an ion that has had no time to diffuse away. Parting into a neutral vacancy and a distant ion is often lower, and is estimated apart, where both were calculated. That adds the vacancy's formation energy to that of the added ion that is its cell's lowest in r²SCAN, with no interaction or barrier. Charge 0 wasn't searched, since all three traps of one electron that we tested gave it to the band in a larger cell. A hop moves the defect by over 1.5 Å, or changes which anions are bonded to each other. It keeps its charge all the way, and in r²SCAN has a barrier back of at least 0.15 eV. Ways on which the charge leaves for a band weren't aimed at, and don't count. A move of under 2.5 Å counts only if the ion both loses a metal and gains one. Changing places with an O was hardly searched. A hop may only cross the void that it's in, and leaving that can take several times as much, so the lowest doesn't show how mobile it is. Its hops were aimed at places between the film's atoms. Most leave its own site vacant, though an O may move in. Those by way of a second vacancy, which may be far lower, weren't searched. A hop's barrier is r²SCAN's highest saddle over the start, with no zero-point energy or correction for images. Where it has several, those within 0.1 eV of that one were tested too, and some lower ones, as where its prefactor is large. Its rate adds the waiting time over any of them that lengthens the wait by a quarter or more in some method. An untested one may still be the slowest. A rate is along that one way, and counts no time in any minimum but the start. A hop's end may fall further. A single hop may be undone, so these aren't the activation energies of diffusion. A hop is a site's lowest of its sort in r²SCAN, even where the defect would sooner ionise. A site has no value where none of that sort was converged, and may have none where its search suggests a lower one, so those that have one needn't be typical. Nor has it one in a method in which the hop is shallow, with a filled level at its start or a counted saddle over the conduction edge or within 0.3 eV of it. Of a site's hops that end with the same sort of bonds among anions, only the lowest counts, and none does where a lower way was left unjoined. Two sites that lead to one form and hop count once. The methods share their sites, so they can agree on a difference that is only the sites' scatter. At 14 sites of seven such defects in two compositions, r²SCAN's search was repeated with about twice the starts and paths. Two, of F and Cl in an O's place, found lower starts and hadn't ended. Of the others' 14 lowest barriers, eight stayed within 0.05 eV, and six fell, by 3 to 23%, so a lower hop is often missed. Converged again in cells four times as large, in r²SCAN at the lower cutoff, 13 barriers moved by 0.06 eV (root mean square; 4% of their mean), and one of them by about 20%. Another, which moves 26 atoms, didn't converge there. At the same structures, 94 r²SCAN barriers, none of them O₂'s, differed in VASP by 0.05 eV (root mean square; 4% of their mean), and the oxide ion's by 9%. Against the RPA at the same structures, 131 barriers of F, Cl, N₂ and the oxide ion differed by 8% in r²SCAN, 4% in HSE06, 5% in DD-PBE0 and 14% in HISS (root mean squares, over their mean of 1.3 eV). These defects' prefactors weren't tested, and nor was the harmonic approximation. We know of no measured barrier or rate that is surely this defect's, so these values are unchecked."], "members": [{"member": "In:Ga:Zn = 1:3:2, cooled at 10 K/ps", "note": "Over 7 of 8 sites, with a standard error of about 0.28.", "r²SCAN": 1.38, "HSE06": 1.44, "HISS": 1.55, "HSE06, relaxed": 1.44}, {"member": "In:Ga:Zn = 1:3:6, cooled at 10 K/ps", "note": "Over 6 of 8 sites, with a standard error of about 0.37. Those that have it needn't be typical.", "r²SCAN": 1.18, "HSE06": 1.24, "DD-PBE0": 1.25, "HISS": 1.28, "HSE06, relaxed": 1.22}]}, {"quantity": "the mean over sites of log10 of the rate per second of the lowest hop found at charge +1 (Cl moves to another place), at 400 °C", "methods_and_checks": ["Plane-wave PAW DFT in our DFT code, in periodic amorphous cells of about 72 metal atoms that a learned potential quenched and r²SCAN relaxed. r²SCAN found the structures, and the hybrids are single points there. DD-PBE0 has 1/ε∞ of exact exchange, and HISS is a double range-separated hybrid. Each site is an O that was chosen at random, apart from its cell's others. \"HSE06, relaxed\" is no single point, but has each structure converged again in HSE06. At each charge DFT relaxed starting structures about the site. Where a first round of those gave a form of the wanted sort, with an even number of electrons, a learned potential proposed more. The lowest form of that sort was taken, which needn't be the lowest in the cell. Where hops were searched, it then settled, step by step, into any lower minimum that it reaches with its charge kept, either over less than 0.2 eV or, if that minimum is no hop away, by a way no higher than its lowest hop. The film wasn't annealed about it. At +1 it's the ion Cl⁻ at the chosen O's site, or within 2.5 Å of it. At −1, r²SCAN searched for a form that traps two further electrons on metals, of which one lies within 4.2 Å of that site or of the ion. Where there is none, or the level (+1/−1) lies over the conduction edge, it's a shallow donor as far as this search shows, and any such trap is at most metastable. Its starts had the ion at or beside its site, so that form and level are for an ion that has had no time to diffuse away. Parting into a neutral vacancy and a distant ion is often lower, and is estimated apart, where both were calculated. That adds the vacancy's formation energy to that of the added ion that is its cell's lowest in r²SCAN, with no interaction or barrier. Charge 0 wasn't searched, since all three traps of one electron that we tested gave it to the band in a larger cell. A hop moves the defect by over 1.5 Å, or changes which anions are bonded to each other. It keeps its charge all the way, and in r²SCAN has a barrier back of at least 0.15 eV. Ways on which the charge leaves for a band weren't aimed at, and don't count. A move of under 2.5 Å counts only if the ion both loses a metal and gains one. Changing places with an O was hardly searched. A hop may only cross the void that it's in, and leaving that can take several times as much, so the lowest doesn't show how mobile it is. Its hops were aimed at places between the film's atoms. Most leave its own site vacant, though an O may move in. Those by way of a second vacancy, which may be far lower, weren't searched. A hop's barrier is r²SCAN's highest saddle over the start, with no zero-point energy or correction for images. Where it has several, those within 0.1 eV of that one were tested too, and some lower ones, as where its prefactor is large. Its rate adds the waiting time over any of them that lengthens the wait by a quarter or more in some method. An untested one may still be the slowest. A rate is along that one way, and counts no time in any minimum but the start. A hop's end may fall further. A single hop may be undone, so these aren't the activation energies of diffusion. A hop is a site's lowest of its sort in r²SCAN, even where the defect would sooner ionise. A site has no value where none of that sort was converged, and may have none where its search suggests a lower one, so those that have one needn't be typical. Nor has it one in a method in which the hop is shallow, with a filled level at its start or a counted saddle over the conduction edge or within 0.3 eV of it. Of a site's hops that end with the same sort of bonds among anions, only the lowest counts, and none does where a lower way was left unjoined. Rates are from harmonic transition-state theory with quantum modes and no thermal expansion, times Skodje and Truhlar's tunnelling factor for a parabolic barrier. A prefactor is one saddle's rate divided by exp(−barrier/kT), so it includes the zero-point energy, which the barrier leaves out. Every method's rate has r²SCAN's prefactor, in which any other mode within 15 cm⁻¹ of zero counts as 15. Two sites that lead to one form and hop count once. The methods share their sites, so they can agree on a difference that is only the sites' scatter. At 14 sites of seven such defects in two compositions, r²SCAN's search was repeated with about twice the starts and paths. Two, of F and Cl in an O's place, found lower starts and hadn't ended. Of the others' 14 lowest barriers, eight stayed within 0.05 eV, and six fell, by 3 to 23%, so a lower hop is often missed. Converged again in cells four times as large, in r²SCAN at the lower cutoff, 13 barriers moved by 0.06 eV (root mean square; 4% of their mean), and one of them by about 20%. Another, which moves 26 atoms, didn't converge there. At the same structures, 94 r²SCAN barriers, none of them O₂'s, differed in VASP by 0.05 eV (root mean square; 4% of their mean), and the oxide ion's by 9%. Against the RPA at the same structures, 131 barriers of F, Cl, N₂ and the oxide ion differed by 8% in r²SCAN, 4% in HSE06, 5% in DD-PBE0 and 14% in HISS (root mean squares, over their mean of 1.3 eV). These defects' prefactors weren't tested, and nor was the harmonic approximation. We know of no measured barrier or rate that is surely this defect's, so these values are unchecked."], "members": [{"member": "In:Ga:Zn = 1:3:2, cooled at 10 K/ps", "note": "Over 7 of 8 sites, with a standard error of about 2.03.", "r²SCAN": 2.5, "HSE06": 2.2, "DD-PBE0": 2.1, "HISS": 1.5, "HSE06, relaxed": 2.2}, {"member": "In:Ga:Zn = 1:3:6, cooled at 10 K/ps", "note": "Over 6 of 8 sites, with a standard error of about 2.65. Those that have it needn't be typical.", "r²SCAN": 4.4, "HSE06": 3.9, "DD-PBE0": 3.8, "HISS": 3.6, "HSE06, relaxed": 4.0}], "agreement": {"margin": 3.75, "all methods": {"on_each_member's_sign": {"agree": 0, "disagree": 0, "too_close_to_tell": 2}, "on_each_pair's_order": {"agree": 0, "disagree": 0, "too_close_to_tell": 1}}, "HSE06 against r²SCAN": {"on_each_member's_sign": {"agree": 1, "disagree": 0, "too_close_to_tell": 1}, "on_each_pair's_order": {"agree": 0, "disagree": 0, "too_close_to_tell": 1}, "mean_difference": -0.4, "mean_absolute_difference_as_percent_of_the_mean_size": null, "mean_absolute_difference_in_changes_between_members_as_percent_of_their_mean_size": null}, "DD-PBE0 against r²SCAN": {"on_each_member's_sign": {"agree": 1, "disagree": 0, "too_close_to_tell": 1}, "on_each_pair's_order": {"agree": 0, "disagree": 0, "too_close_to_tell": 1}, "mean_difference": -0.5, "mean_absolute_difference_as_percent_of_the_mean_size": null, "mean_absolute_difference_in_changes_between_members_as_percent_of_their_mean_size": null}, "HISS against r²SCAN": {"on_each_member's_sign": {"agree": 0, "disagree": 0, "too_close_to_tell": 2}, "on_each_pair's_order": {"agree": 0, "disagree": 0, "too_close_to_tell": 1}, "mean_difference": -0.9, "mean_absolute_difference_as_percent_of_the_mean_size": null, "mean_absolute_difference_in_changes_between_members_as_percent_of_their_mean_size": null}, "HSE06, relaxed against r²SCAN": {"on_each_member's_sign": {"agree": 1, "disagree": 0, "too_close_to_tell": 1}, "on_each_pair's_order": {"agree": 0, "disagree": 0, "too_close_to_tell": 1}, "mean_difference": -0.35, "mean_absolute_difference_as_percent_of_the_mean_size": null, "mean_absolute_difference_in_changes_between_members_as_percent_of_their_mean_size": null}}}, {"quantity": "the mean over sites of the level (+1/−1) from the conduction edge, in eV", "methods_and_checks": ["Plane-wave PAW DFT in our DFT code, in periodic amorphous cells of about 72 metal atoms that a learned potential quenched and r²SCAN relaxed. r²SCAN found the structures, and the hybrids are single points there. DD-PBE0 has 1/ε∞ of exact exchange, and HISS is a double range-separated hybrid. Each site is an O that was chosen at random, apart from its cell's others. \"HSE06, relaxed\" is no single point, but has each structure converged again in HSE06. At each charge DFT relaxed starting structures about the site. Where a first round of those gave a form of the wanted sort, with an even number of electrons, a learned potential proposed more. The lowest form of that sort was taken, which needn't be the lowest in the cell. Where hops were searched, it then settled, step by step, into any lower minimum that it reaches with its charge kept, either over less than 0.2 eV or, if that minimum is no hop away, by a way no higher than its lowest hop. The film wasn't annealed about it. At +1 it's the ion Cl⁻ at the chosen O's site, or within 2.5 Å of it. At −1, r²SCAN searched for a form that traps two further electrons on metals, of which one lies within 4.2 Å of that site or of the ion. Where there is none, or the level (+1/−1) lies over the conduction edge, it's a shallow donor as far as this search shows, and any such trap is at most metastable. Its starts had the ion at or beside its site, so that form and level are for an ion that has had no time to diffuse away. Parting into a neutral vacancy and a distant ion is often lower, and is estimated apart, where both were calculated. That adds the vacancy's formation energy to that of the added ion that is its cell's lowest in r²SCAN, with no interaction or barrier. Charge 0 wasn't searched, since all three traps of one electron that we tested gave it to the band in a larger cell. A formation energy has the Fermi level at the same method's conduction edge, counts Cl from ½Cl₂ and O from ½O₂ at rest, and has Kumagai and Oba's correction for a charge's images. A level (q/q′) is the Fermi level at which those charges' lowest forms tie. Unless they say otherwise, levels are counted from the same method's conduction edge in the perfect cell, with its atoms at rest, so a positive one is in the band. The valence edge is that cell's highest filled level, and a level under it means that the holes would rather be in the band. Two charges' forms may lie at different places, and what is calculated from both then includes the energy of that move. A site that has no such form, as one that traps nothing, has no value. Two sites that lead to one form count once. The methods share their sites, so they can agree on a difference that is only the sites' scatter. At 30 sites of ten such defects in three compositions, r²SCAN's search was repeated with up to twice the starts and other random shakes. Of their 55 forms, 51 kept their energy within 0.05 eV. The other four differed by 0.3 to 0.5 eV (20 to 35% of r²SCAN's mean gap), two each way, so a search can miss a lower form. The two that fell were among the five traps beside F or Cl, so the level (+1/−1) may well be too high, there by 0.15 eV. In cells four times as large, relaxed again in r²SCAN at the lower cutoff and with no new search, 55 formation energies moved by 0.13 eV, and 39 levels by 0.12 (root mean squares; both about 9% of that gap). Those of charged added O, of two holes and of two trapped electrons moved by up to 0.5. At the same structures, 16 r²SCAN levels differed in VASP by 0.04 eV, and 47 formation energies by 0.08 (root mean squares; 3 and 6% of that gap). At 15 sites this defect's formation energy at +1 was higher there, by 0.13 eV (9%) on average, for a reason that we haven't traced. From each method's conduction edge, 27 two-electron levels of added O, and of N, F or Cl in an O's place, lay on average 0.60 eV higher in r²SCAN than in the RPA with G₀W₀'s edge, and 0.42 higher in HSE06 (20 and 14% of G₀W₀'s gap). DD-PBE0's and HISS's differed from the RPA's by 2 and 4% of it (root mean squares). No energy or level of this defect in an amorphous film was compared with a measurement, so those and their trends with composition are unchecked. In crystals, the enthalpies of making ZnCl₂, GaCl₃ and InCl₃ from their metals' oxides and Cl₂, with O₂ given off, were compared with measured ones, at 298 K and with r²SCAN's harmonic modes. HSE06's were 0.06 eV off for each Cl (a root mean square; 25% of these small enthalpies), within our bar of 0.2 eV, r²SCAN's 28%, DD-PBE0's 24% and HISS's 9%. HSE06's changes between metals were off by 12% of the measured changes, within our bar of 50%. None has dispersion, which would lower these open crystals, so errors may cancel there. HSE06's gap of amorphous InGaZnO₄ is 21% under measured ones, and DD-PBE0's and HISS's are 8 to 9% over."], "members": [{"member": "In:Ga:Zn = 1:3:2, cooled at 10 K/ps", "note": "Over 8 of 8 sites, with a standard error of about 0.09. At 2 of the 8 the trap is shallow in r²SCAN, and a larger cell may not hold it. Hops were searched at 8 sites, which lets a form settle lower.", "r²SCAN": 0.42, "HSE06": 0.2, "DD-PBE0": -0.26, "HISS": -0.1, "HSE06, relaxed": 0.16}, {"member": "In:Ga:Zn = 1:3:6, cooled at 10 K/ps", "note": "Over 7 of 8 sites, with a standard error of about 0.16. At 4 of the 7 the trap is shallow in r²SCAN, and a larger cell may not hold it. Hops were searched at 8 sites, which lets a form settle lower.", "r²SCAN": 0.6, "HSE06": 0.39, "DD-PBE0": -0.04, "HISS": 0.13, "HSE06, relaxed": 0.35}], "agreement": {"margin": 0.22, "all methods": {"on_each_member's_sign": {"agree": 0, "disagree": 1, "too_close_to_tell": 1}, "on_each_pair's_order": {"agree": 0, "disagree": 0, "too_close_to_tell": 1}}, "HSE06 against r²SCAN": {"on_each_member's_sign": {"agree": 1, "disagree": 0, "too_close_to_tell": 1}, "on_each_pair's_order": {"agree": 0, "disagree": 0, "too_close_to_tell": 1}, "mean_difference": -0.215, "mean_absolute_difference_as_percent_of_the_mean_size": 42.2, "mean_absolute_difference_in_changes_between_members_as_percent_of_their_mean_size": null}, "DD-PBE0 against r²SCAN": {"on_each_member's_sign": {"agree": 0, "disagree": 1, "too_close_to_tell": 1}, "on_each_pair's_order": {"agree": 0, "disagree": 0, "too_close_to_tell": 1}, "mean_difference": -0.66, "mean_absolute_difference_as_percent_of_the_mean_size": 129.4, "mean_absolute_difference_in_changes_between_members_as_percent_of_their_mean_size": null}, "HISS against r²SCAN": {"on_each_member's_sign": {"agree": 0, "disagree": 0, "too_close_to_tell": 2}, "on_each_pair's_order": {"agree": 0, "disagree": 0, "too_close_to_tell": 1}, "mean_difference": -0.495, "mean_absolute_difference_as_percent_of_the_mean_size": 97.1, "mean_absolute_difference_in_changes_between_members_as_percent_of_their_mean_size": null}, "HSE06, relaxed against r²SCAN": {"on_each_member's_sign": {"agree": 1, "disagree": 0, "too_close_to_tell": 1}, "on_each_pair's_order": {"agree": 0, "disagree": 0, "too_close_to_tell": 1}, "mean_difference": -0.255, "mean_absolute_difference_as_percent_of_the_mean_size": 50.0, "mean_absolute_difference_in_changes_between_members_as_percent_of_their_mean_size": null}}}, {"quantity": "the mean over sites of the formation energy at charge +1, in eV", "methods_and_checks": ["Plane-wave PAW DFT in our DFT code, in periodic amorphous cells of about 72 metal atoms that a learned potential quenched and r²SCAN relaxed. r²SCAN found the structures, and the hybrids are single points there. DD-PBE0 has 1/ε∞ of exact exchange, and HISS is a double range-separated hybrid. Each site is an O that was chosen at random, apart from its cell's others. \"HSE06, relaxed\" is no single point, but has each structure converged again in HSE06. At each charge DFT relaxed starting structures about the site. Where a first round of those gave a form of the wanted sort, with an even number of electrons, a learned potential proposed more. The lowest form of that sort was taken, which needn't be the lowest in the cell. Where hops were searched, it then settled, step by step, into any lower minimum that it reaches with its charge kept, either over less than 0.2 eV or, if that minimum is no hop away, by a way no higher than its lowest hop. The film wasn't annealed about it. At +1 it's the ion Cl⁻ at the chosen O's site, or within 2.5 Å of it. At −1, r²SCAN searched for a form that traps two further electrons on metals, of which one lies within 4.2 Å of that site or of the ion. Where there is none, or the level (+1/−1) lies over the conduction edge, it's a shallow donor as far as this search shows, and any such trap is at most metastable. Its starts had the ion at or beside its site, so that form and level are for an ion that has had no time to diffuse away. Parting into a neutral vacancy and a distant ion is often lower, and is estimated apart, where both were calculated. That adds the vacancy's formation energy to that of the added ion that is its cell's lowest in r²SCAN, with no interaction or barrier. Charge 0 wasn't searched, since all three traps of one electron that we tested gave it to the band in a larger cell. A formation energy has the Fermi level at the same method's conduction edge, counts Cl from ½Cl₂ and O from ½O₂ at rest, and has Kumagai and Oba's correction for a charge's images. A level (q/q′) is the Fermi level at which those charges' lowest forms tie. Unless they say otherwise, levels are counted from the same method's conduction edge in the perfect cell, with its atoms at rest, so a positive one is in the band. The valence edge is that cell's highest filled level, and a level under it means that the holes would rather be in the band. Two charges' forms may lie at different places, and what is calculated from both then includes the energy of that move. A site that has no such form, as one that traps nothing, has no value. Two sites that lead to one form count once. The methods share their sites, so they can agree on a difference that is only the sites' scatter. At 30 sites of ten such defects in three compositions, r²SCAN's search was repeated with up to twice the starts and other random shakes. Of their 55 forms, 51 kept their energy within 0.05 eV. The other four differed by 0.3 to 0.5 eV (20 to 35% of r²SCAN's mean gap), two each way, so a search can miss a lower form. The two that fell were among the five traps beside F or Cl, so the level (+1/−1) may well be too high, there by 0.15 eV. In cells four times as large, relaxed again in r²SCAN at the lower cutoff and with no new search, 55 formation energies moved by 0.13 eV, and 39 levels by 0.12 (root mean squares; both about 9% of that gap). Those of charged added O, of two holes and of two trapped electrons moved by up to 0.5. At the same structures, 16 r²SCAN levels differed in VASP by 0.04 eV, and 47 formation energies by 0.08 (root mean squares; 3 and 6% of that gap). At 15 sites this defect's formation energy at +1 was higher there, by 0.13 eV (9%) on average, for a reason that we haven't traced. From each method's conduction edge, 27 two-electron levels of added O, and of N, F or Cl in an O's place, lay on average 0.60 eV higher in r²SCAN than in the RPA with G₀W₀'s edge, and 0.42 higher in HSE06 (20 and 14% of G₀W₀'s gap). DD-PBE0's and HISS's differed from the RPA's by 2 and 4% of it (root mean squares). No energy or level of this defect in an amorphous film was compared with a measurement, so those and their trends with composition are unchecked. In crystals, the enthalpies of making ZnCl₂, GaCl₃ and InCl₃ from their metals' oxides and Cl₂, with O₂ given off, were compared with measured ones, at 298 K and with r²SCAN's harmonic modes. HSE06's were 0.06 eV off for each Cl (a root mean square; 25% of these small enthalpies), within our bar of 0.2 eV, r²SCAN's 28%, DD-PBE0's 24% and HISS's 9%. HSE06's changes between metals were off by 12% of the measured changes, within our bar of 50%. None has dispersion, which would lower these open crystals, so errors may cancel there. HSE06's gap of amorphous InGaZnO₄ is 21% under measured ones, and DD-PBE0's and HISS's are 8 to 9% over."], "members": [{"member": "In:Ga:Zn = 1:3:2, cooled at 10 K/ps", "note": "Over 8 of 8 sites, with a standard error of about 0.14. Hops were searched at 8 sites, which lets a form settle lower.", "r²SCAN": 2.05, "HSE06": 2.46, "DD-PBE0": 2.92, "HISS": 2.97, "HSE06, relaxed": 2.48}, {"member": "In:Ga:Zn = 1:3:6, cooled at 10 K/ps", "note": "Over 8 of 8 sites, with a standard error of about 0.25. Hops were searched at 8 sites, which lets a form settle lower.", "HSE06": 1.83, "DD-PBE0": 2.25, "HISS": 2.23, "HSE06, relaxed": 1.86}]}, {"quantity": "the mean over sites of the formation energy at charge −1, in eV", "methods_and_checks": ["Plane-wave PAW DFT in our DFT code, in periodic amorphous cells of about 72 metal atoms that a learned potential quenched and r²SCAN relaxed. r²SCAN found the structures, and the hybrids are single points there. DD-PBE0 has 1/ε∞ of exact exchange, and HISS is a double range-separated hybrid. Each site is an O that was chosen at random, apart from its cell's others. \"HSE06, relaxed\" is no single point, but has each structure converged again in HSE06. At each charge DFT relaxed starting structures about the site. Where a first round of those gave a form of the wanted sort, with an even number of electrons, a learned potential proposed more. The lowest form of that sort was taken, which needn't be the lowest in the cell. Where hops were searched, it then settled, step by step, into any lower minimum that it reaches with its charge kept, either over less than 0.2 eV or, if that minimum is no hop away, by a way no higher than its lowest hop. The film wasn't annealed about it. At +1 it's the ion Cl⁻ at the chosen O's site, or within 2.5 Å of it. At −1, r²SCAN searched for a form that traps two further electrons on metals, of which one lies within 4.2 Å of that site or of the ion. Where there is none, or the level (+1/−1) lies over the conduction edge, it's a shallow donor as far as this search shows, and any such trap is at most metastable. Its starts had the ion at or beside its site, so that form and level are for an ion that has had no time to diffuse away. Parting into a neutral vacancy and a distant ion is often lower, and is estimated apart, where both were calculated. That adds the vacancy's formation energy to that of the added ion that is its cell's lowest in r²SCAN, with no interaction or barrier. Charge 0 wasn't searched, since all three traps of one electron that we tested gave it to the band in a larger cell. A formation energy has the Fermi level at the same method's conduction edge, counts Cl from ½Cl₂ and O from ½O₂ at rest, and has Kumagai and Oba's correction for a charge's images. A level (q/q′) is the Fermi level at which those charges' lowest forms tie. Unless they say otherwise, levels are counted from the same method's conduction edge in the perfect cell, with its atoms at rest, so a positive one is in the band. The valence edge is that cell's highest filled level, and a level under it means that the holes would rather be in the band. Two charges' forms may lie at different places, and what is calculated from both then includes the energy of that move. A site that has no such form, as one that traps nothing, has no value. Two sites that lead to one form count once. The methods share their sites, so they can agree on a difference that is only the sites' scatter. At 30 sites of ten such defects in three compositions, r²SCAN's search was repeated with up to twice the starts and other random shakes. Of their 55 forms, 51 kept their energy within 0.05 eV. The other four differed by 0.3 to 0.5 eV (20 to 35% of r²SCAN's mean gap), two each way, so a search can miss a lower form. The two that fell were among the five traps beside F or Cl, so the level (+1/−1) may well be too high, there by 0.15 eV. In cells four times as large, relaxed again in r²SCAN at the lower cutoff and with no new search, 55 formation energies moved by 0.13 eV, and 39 levels by 0.12 (root mean squares; both about 9% of that gap). Those of charged added O, of two holes and of two trapped electrons moved by up to 0.5. At the same structures, 16 r²SCAN levels differed in VASP by 0.04 eV, and 47 formation energies by 0.08 (root mean squares; 3 and 6% of that gap). At 15 sites this defect's formation energy at +1 was higher there, by 0.13 eV (9%) on average, for a reason that we haven't traced. From each method's conduction edge, 27 two-electron levels of added O, and of N, F or Cl in an O's place, lay on average 0.60 eV higher in r²SCAN than in the RPA with G₀W₀'s edge, and 0.42 higher in HSE06 (20 and 14% of G₀W₀'s gap). DD-PBE0's and HISS's differed from the RPA's by 2 and 4% of it (root mean squares). No energy or level of this defect in an amorphous film was compared with a measurement, so those and their trends with composition are unchecked. In crystals, the enthalpies of making ZnCl₂, GaCl₃ and InCl₃ from their metals' oxides and Cl₂, with O₂ given off, were compared with measured ones, at 298 K and with r²SCAN's harmonic modes. HSE06's were 0.06 eV off for each Cl (a root mean square; 25% of these small enthalpies), within our bar of 0.2 eV, r²SCAN's 28%, DD-PBE0's 24% and HISS's 9%. HSE06's changes between metals were off by 12% of the measured changes, within our bar of 50%. None has dispersion, which would lower these open crystals, so errors may cancel there. HSE06's gap of amorphous InGaZnO₄ is 21% under measured ones, and DD-PBE0's and HISS's are 8 to 9% over."], "members": [{"member": "In:Ga:Zn = 1:3:2, cooled at 10 K/ps", "note": "Over 8 of 8 sites, with a standard error of about 0.18. At 2 of the 8 the trap is shallow in r²SCAN, and a larger cell may not hold it. Hops were searched at 8 sites, which lets a form settle lower.", "r²SCAN": 2.9, "HSE06": 2.85, "DD-PBE0": 2.41, "HISS": 2.78, "HSE06, relaxed": 2.81}, {"member": "In:Ga:Zn = 1:3:6, cooled at 10 K/ps", "note": "Over 7 of 8 sites, with a standard error of about 0.38. At 4 of the 7 the trap is shallow in r²SCAN, and a larger cell may not hold it. Hops were searched at 8 sites, which lets a form settle lower.", "r²SCAN": 2.58, "HSE06": 2.53, "DD-PBE0": 2.09, "HISS": 2.4, "HSE06, relaxed": 2.48}], "agreement": {"margin": 0.54, "all methods": {"on_each_member's_sign": {"agree": 2, "disagree": 0}, "on_each_pair's_order": {"agree": 0, "disagree": 0, "too_close_to_tell": 1}}, "HSE06 against r²SCAN": {"on_each_member's_sign": {"agree": 2, "disagree": 0}, "on_each_pair's_order": {"agree": 0, "disagree": 0, "too_close_to_tell": 1}, "mean_difference": -0.05, "mean_absolute_difference_as_percent_of_the_mean_size": 1.8, "mean_absolute_difference_in_changes_between_members_as_percent_of_their_mean_size": null}, "DD-PBE0 against r²SCAN": {"on_each_member's_sign": {"agree": 2, "disagree": 0}, "on_each_pair's_order": {"agree": 0, "disagree": 0, "too_close_to_tell": 1}, "mean_difference": -0.49, "mean_absolute_difference_as_percent_of_the_mean_size": 17.9, "mean_absolute_difference_in_changes_between_members_as_percent_of_their_mean_size": null}, "HISS against r²SCAN": {"on_each_member's_sign": {"agree": 2, "disagree": 0}, "on_each_pair's_order": {"agree": 0, "disagree": 0, "too_close_to_tell": 1}, "mean_difference": -0.15, "mean_absolute_difference_as_percent_of_the_mean_size": 5.5, "mean_absolute_difference_in_changes_between_members_as_percent_of_their_mean_size": null}, "HSE06, relaxed against r²SCAN": {"on_each_member's_sign": {"agree": 2, "disagree": 0}, "on_each_pair's_order": {"agree": 0, "disagree": 0, "too_close_to_tell": 1}, "mean_difference": -0.095, "mean_absolute_difference_as_percent_of_the_mean_size": 3.5, "mean_absolute_difference_in_changes_between_members_as_percent_of_their_mean_size": null}}}, {"quantity": "the mean over sites of the Fermi level at which the ion at charge +1 would take two electrons and part into a neutral vacancy and a distant ion, from the conduction edge, in eV", "methods_and_checks": ["Plane-wave PAW DFT in our DFT code, in periodic amorphous cells of about 72 metal atoms that a learned potential quenched and r²SCAN relaxed. r²SCAN found the structures, and the hybrids are single points there. DD-PBE0 has 1/ε∞ of exact exchange, and HISS is a double range-separated hybrid. Each site is an O that was chosen at random, apart from its cell's others. \"HSE06, relaxed\" is no single point, but has each structure converged again in HSE06. At each charge DFT relaxed starting structures about the site. Where a first round of those gave a form of the wanted sort, with an even number of electrons, a learned potential proposed more. The lowest form of that sort was taken, which needn't be the lowest in the cell. Where hops were searched, it then settled, step by step, into any lower minimum that it reaches with its charge kept, either over less than 0.2 eV or, if that minimum is no hop away, by a way no higher than its lowest hop. The film wasn't annealed about it. At +1 it's the ion Cl⁻ at the chosen O's site, or within 2.5 Å of it. At −1, r²SCAN searched for a form that traps two further electrons on metals, of which one lies within 4.2 Å of that site or of the ion. Where there is none, or the level (+1/−1) lies over the conduction edge, it's a shallow donor as far as this search shows, and any such trap is at most metastable. Its starts had the ion at or beside its site, so that form and level are for an ion that has had no time to diffuse away. Parting into a neutral vacancy and a distant ion is often lower, and is estimated apart, where both were calculated. That adds the vacancy's formation energy to that of the added ion that is its cell's lowest in r²SCAN, with no interaction or barrier. Charge 0 wasn't searched, since all three traps of one electron that we tested gave it to the band in a larger cell. A formation energy has the Fermi level at the same method's conduction edge, counts Cl from ½Cl₂ and O from ½O₂ at rest, and has Kumagai and Oba's correction for a charge's images. A level (q/q′) is the Fermi level at which those charges' lowest forms tie. Unless they say otherwise, levels are counted from the same method's conduction edge in the perfect cell, with its atoms at rest, so a positive one is in the band. The valence edge is that cell's highest filled level, and a level under it means that the holes would rather be in the band. Two charges' forms may lie at different places, and what is calculated from both then includes the energy of that move. A site that has no such form, as one that traps nothing, has no value. Two sites that lead to one form count once. The methods share their sites, so they can agree on a difference that is only the sites' scatter. At 30 sites of ten such defects in three compositions, r²SCAN's search was repeated with up to twice the starts and other random shakes. Of their 55 forms, 51 kept their energy within 0.05 eV. The other four differed by 0.3 to 0.5 eV (20 to 35% of r²SCAN's mean gap), two each way, so a search can miss a lower form. The two that fell were among the five traps beside F or Cl, so the level (+1/−1) may well be too high, there by 0.15 eV. In cells four times as large, relaxed again in r²SCAN at the lower cutoff and with no new search, 55 formation energies moved by 0.13 eV, and 39 levels by 0.12 (root mean squares; both about 9% of that gap). Those of charged added O, of two holes and of two trapped electrons moved by up to 0.5. At the same structures, 16 r²SCAN levels differed in VASP by 0.04 eV, and 47 formation energies by 0.08 (root mean squares; 3 and 6% of that gap). At 15 sites this defect's formation energy at +1 was higher there, by 0.13 eV (9%) on average, for a reason that we haven't traced. From each method's conduction edge, 27 two-electron levels of added O, and of N, F or Cl in an O's place, lay on average 0.60 eV higher in r²SCAN than in the RPA with G₀W₀'s edge, and 0.42 higher in HSE06 (20 and 14% of G₀W₀'s gap). DD-PBE0's and HISS's differed from the RPA's by 2 and 4% of it (root mean squares). No energy or level of this defect in an amorphous film was compared with a measurement, so those and their trends with composition are unchecked. In crystals, the enthalpies of making ZnCl₂, GaCl₃ and InCl₃ from their metals' oxides and Cl₂, with O₂ given off, were compared with measured ones, at 298 K and with r²SCAN's harmonic modes. HSE06's were 0.06 eV off for each Cl (a root mean square; 25% of these small enthalpies), within our bar of 0.2 eV, r²SCAN's 28%, DD-PBE0's 24% and HISS's 9%. HSE06's changes between metals were off by 12% of the measured changes, within our bar of 50%. None has dispersion, which would lower these open crystals, so errors may cancel there. HSE06's gap of amorphous InGaZnO₄ is 21% under measured ones, and DD-PBE0's and HISS's are 8 to 9% over."], "members": [{"member": "In:Ga:Zn = 1:3:2, cooled at 10 K/ps", "note": "Over 7 of 8 sites, with a standard error of about 0.08. Hops were searched at 8 sites, which lets a form settle lower.", "r²SCAN": 0.2, "HSE06": -0.02, "DD-PBE0": -0.48, "HISS": -0.32, "HSE06, relaxed": -0.05}, {"member": "In:Ga:Zn = 1:3:6, cooled at 10 K/ps", "note": "Over 8 of 8 sites, with a standard error of about 0.13. At 1 of the 8 the vacancy is shallow in r²SCAN. Hops were searched at 8 sites, which lets a form settle lower.", "r²SCAN": 0.49, "HSE06": 0.29, "DD-PBE0": -0.14, "HISS": 0.03, "HSE06, relaxed": 0.26}], "agreement": {"margin": 0.18, "all methods": {"on_each_member's_sign": {"agree": 0, "disagree": 1, "too_close_to_tell": 1}, "on_each_pair's_order": {"agree": 1, "disagree": 0}}, "HSE06 against r²SCAN": {"on_each_member's_sign": {"agree": 1, "disagree": 0, "too_close_to_tell": 1}, "on_each_pair's_order": {"agree": 1, "disagree": 0}, "mean_difference": -0.21, "mean_absolute_difference_as_percent_of_the_mean_size": 60.9, "mean_absolute_difference_in_changes_between_members_as_percent_of_their_mean_size": 6.9}, "DD-PBE0 against r²SCAN": {"on_each_member's_sign": {"agree": 0, "disagree": 1, "too_close_to_tell": 1}, "on_each_pair's_order": {"agree": 1, "disagree": 0}, "mean_difference": -0.655, "mean_absolute_difference_as_percent_of_the_mean_size": 189.9, "mean_absolute_difference_in_changes_between_members_as_percent_of_their_mean_size": 17.2}, "HISS against r²SCAN": {"on_each_member's_sign": {"agree": 0, "disagree": 1, "too_close_to_tell": 1}, "on_each_pair's_order": {"agree": 1, "disagree": 0}, "mean_difference": -0.49, "mean_absolute_difference_as_percent_of_the_mean_size": 142.0, "mean_absolute_difference_in_changes_between_members_as_percent_of_their_mean_size": 20.7}, "HSE06, relaxed against r²SCAN": {"on_each_member's_sign": {"agree": 1, "disagree": 0, "too_close_to_tell": 1}, "on_each_pair's_order": {"agree": 1, "disagree": 0}, "mean_difference": -0.24, "mean_absolute_difference_as_percent_of_the_mean_size": 69.6, "mean_absolute_difference_in_changes_between_members_as_percent_of_their_mean_size": 6.9}}}, {"quantity": "the mean over sites of the energy of filling the same site's vacancy from ½Cl₂, from charge 0 to +1, with electrons at the conduction edge, in eV", "methods_and_checks": ["Plane-wave PAW DFT in our DFT code, in periodic amorphous cells of about 72 metal atoms that a learned potential quenched and r²SCAN relaxed. r²SCAN found the structures, and the hybrids are single points there. DD-PBE0 has 1/ε∞ of exact exchange, and HISS is a double range-separated hybrid. Each site is an O that was chosen at random, apart from its cell's others. \"HSE06, relaxed\" is no single point, but has each structure converged again in HSE06. At each charge DFT relaxed starting structures about the site. Where a first round of those gave a form of the wanted sort, with an even number of electrons, a learned potential proposed more. The lowest form of that sort was taken, which needn't be the lowest in the cell. Where hops were searched, it then settled, step by step, into any lower minimum that it reaches with its charge kept, either over less than 0.2 eV or, if that minimum is no hop away, by a way no higher than its lowest hop. The film wasn't annealed about it. At +1 it's the ion Cl⁻ at the chosen O's site, or within 2.5 Å of it. At −1, r²SCAN searched for a form that traps two further electrons on metals, of which one lies within 4.2 Å of that site or of the ion. Where there is none, or the level (+1/−1) lies over the conduction edge, it's a shallow donor as far as this search shows, and any such trap is at most metastable. Its starts had the ion at or beside its site, so that form and level are for an ion that has had no time to diffuse away. Parting into a neutral vacancy and a distant ion is often lower, and is estimated apart, where both were calculated. That adds the vacancy's formation energy to that of the added ion that is its cell's lowest in r²SCAN, with no interaction or barrier. Charge 0 wasn't searched, since all three traps of one electron that we tested gave it to the band in a larger cell. A formation energy has the Fermi level at the same method's conduction edge, counts Cl from ½Cl₂ and O from ½O₂ at rest, and has Kumagai and Oba's correction for a charge's images. A level (q/q′) is the Fermi level at which those charges' lowest forms tie. Unless they say otherwise, levels are counted from the same method's conduction edge in the perfect cell, with its atoms at rest, so a positive one is in the band. The valence edge is that cell's highest filled level, and a level under it means that the holes would rather be in the band. Two charges' forms may lie at different places, and what is calculated from both then includes the energy of that move. A site that has no such form, as one that traps nothing, has no value. Two sites that lead to one form count once. The methods share their sites, so they can agree on a difference that is only the sites' scatter. At 30 sites of ten such defects in three compositions, r²SCAN's search was repeated with up to twice the starts and other random shakes. Of their 55 forms, 51 kept their energy within 0.05 eV. The other four differed by 0.3 to 0.5 eV (20 to 35% of r²SCAN's mean gap), two each way, so a search can miss a lower form. The two that fell were among the five traps beside F or Cl, so the level (+1/−1) may well be too high, there by 0.15 eV. In cells four times as large, relaxed again in r²SCAN at the lower cutoff and with no new search, 55 formation energies moved by 0.13 eV, and 39 levels by 0.12 (root mean squares; both about 9% of that gap). Those of charged added O, of two holes and of two trapped electrons moved by up to 0.5. At the same structures, 16 r²SCAN levels differed in VASP by 0.04 eV, and 47 formation energies by 0.08 (root mean squares; 3 and 6% of that gap). At 15 sites this defect's formation energy at +1 was higher there, by 0.13 eV (9%) on average, for a reason that we haven't traced. From each method's conduction edge, 27 two-electron levels of added O, and of N, F or Cl in an O's place, lay on average 0.60 eV higher in r²SCAN than in the RPA with G₀W₀'s edge, and 0.42 higher in HSE06 (20 and 14% of G₀W₀'s gap). DD-PBE0's and HISS's differed from the RPA's by 2 and 4% of it (root mean squares). No energy or level of this defect in an amorphous film was compared with a measurement, so those and their trends with composition are unchecked. In crystals, the enthalpies of making ZnCl₂, GaCl₃ and InCl₃ from their metals' oxides and Cl₂, with O₂ given off, were compared with measured ones, at 298 K and with r²SCAN's harmonic modes. HSE06's were 0.06 eV off for each Cl (a root mean square; 25% of these small enthalpies), within our bar of 0.2 eV, r²SCAN's 28%, DD-PBE0's 24% and HISS's 9%. HSE06's changes between metals were off by 12% of the measured changes, within our bar of 50%. None has dispersion, which would lower these open crystals, so errors may cancel there. HSE06's gap of amorphous InGaZnO₄ is 21% under measured ones, and DD-PBE0's and HISS's are 8 to 9% over."], "members": [{"member": "In:Ga:Zn = 1:3:2, cooled at 10 K/ps", "note": "Over 7 of 8 sites, with a standard error of about 0.13. Hops were searched at 8 sites, which lets a form settle lower.", "DD-PBE0": -0.5}, {"member": "In:Ga:Zn = 1:3:6, cooled at 10 K/ps", "note": "Over 8 of 8 sites, with a standard error of about 0.26. Hops were searched at 8 sites, which lets a form settle lower.", "r²SCAN": -2.23, "HSE06": -1.71, "DD-PBE0": -1.38, "HISS": -1.74, "HSE06, relaxed": -1.68}]}, {"quantity": "the mean over sites of the energy of filling the same site's vacancy from ½Cl₂, from charge +2 to +1, with electrons at the conduction edge, in eV", "methods_and_checks": ["Plane-wave PAW DFT in our DFT code, in periodic amorphous cells of about 72 metal atoms that a learned potential quenched and r²SCAN relaxed. r²SCAN found the structures, and the hybrids are single points there. DD-PBE0 has 1/ε∞ of exact exchange, and HISS is a double range-separated hybrid. Each site is an O that was chosen at random, apart from its cell's others. \"HSE06, relaxed\" is no single point, but has each structure converged again in HSE06. At each charge DFT relaxed starting structures about the site. Where a first round of those gave a form of the wanted sort, with an even number of electrons, a learned potential proposed more. The lowest form of that sort was taken, which needn't be the lowest in the cell. Where hops were searched, it then settled, step by step, into any lower minimum that it reaches with its charge kept, either over less than 0.2 eV or, if that minimum is no hop away, by a way no higher than its lowest hop. The film wasn't annealed about it. At +1 it's the ion Cl⁻ at the chosen O's site, or within 2.5 Å of it. At −1, r²SCAN searched for a form that traps two further electrons on metals, of which one lies within 4.2 Å of that site or of the ion. Where there is none, or the level (+1/−1) lies over the conduction edge, it's a shallow donor as far as this search shows, and any such trap is at most metastable. Its starts had the ion at or beside its site, so that form and level are for an ion that has had no time to diffuse away. Parting into a neutral vacancy and a distant ion is often lower, and is estimated apart, where both were calculated. That adds the vacancy's formation energy to that of the added ion that is its cell's lowest in r²SCAN, with no interaction or barrier. Charge 0 wasn't searched, since all three traps of one electron that we tested gave it to the band in a larger cell. A formation energy has the Fermi level at the same method's conduction edge, counts Cl from ½Cl₂ and O from ½O₂ at rest, and has Kumagai and Oba's correction for a charge's images. A level (q/q′) is the Fermi level at which those charges' lowest forms tie. Unless they say otherwise, levels are counted from the same method's conduction edge in the perfect cell, with its atoms at rest, so a positive one is in the band. The valence edge is that cell's highest filled level, and a level under it means that the holes would rather be in the band. Two charges' forms may lie at different places, and what is calculated from both then includes the energy of that move. A site that has no such form, as one that traps nothing, has no value. Two sites that lead to one form count once. The methods share their sites, so they can agree on a difference that is only the sites' scatter. At 30 sites of ten such defects in three compositions, r²SCAN's search was repeated with up to twice the starts and other random shakes. Of their 55 forms, 51 kept their energy within 0.05 eV. The other four differed by 0.3 to 0.5 eV (20 to 35% of r²SCAN's mean gap), two each way, so a search can miss a lower form. The two that fell were among the five traps beside F or Cl, so the level (+1/−1) may well be too high, there by 0.15 eV. In cells four times as large, relaxed again in r²SCAN at the lower cutoff and with no new search, 55 formation energies moved by 0.13 eV, and 39 levels by 0.12 (root mean squares; both about 9% of that gap). Those of charged added O, of two holes and of two trapped electrons moved by up to 0.5. At the same structures, 16 r²SCAN levels differed in VASP by 0.04 eV, and 47 formation energies by 0.08 (root mean squares; 3 and 6% of that gap). At 15 sites this defect's formation energy at +1 was higher there, by 0.13 eV (9%) on average, for a reason that we haven't traced. From each method's conduction edge, 27 two-electron levels of added O, and of N, F or Cl in an O's place, lay on average 0.60 eV higher in r²SCAN than in the RPA with G₀W₀'s edge, and 0.42 higher in HSE06 (20 and 14% of G₀W₀'s gap). DD-PBE0's and HISS's differed from the RPA's by 2 and 4% of it (root mean squares). No energy or level of this defect in an amorphous film was compared with a measurement, so those and their trends with composition are unchecked. In crystals, the enthalpies of making ZnCl₂, GaCl₃ and InCl₃ from their metals' oxides and Cl₂, with O₂ given off, were compared with measured ones, at 298 K and with r²SCAN's harmonic modes. HSE06's were 0.06 eV off for each Cl (a root mean square; 25% of these small enthalpies), within our bar of 0.2 eV, r²SCAN's 28%, DD-PBE0's 24% and HISS's 9%. HSE06's changes between metals were off by 12% of the measured changes, within our bar of 50%. None has dispersion, which would lower these open crystals, so errors may cancel there. HSE06's gap of amorphous InGaZnO₄ is 21% under measured ones, and DD-PBE0's and HISS's are 8 to 9% over."], "members": [{"member": "In:Ga:Zn = 1:3:2, cooled at 10 K/ps", "note": "Over 7 of 8 sites, with a standard error of about 0.25. Hops were searched at 8 sites, which lets a form settle lower."}, {"member": "In:Ga:Zn = 1:3:6, cooled at 10 K/ps", "note": "Over 8 of 8 sites, with a standard error of about 0.21. Hops were searched at 8 sites, which lets a form settle lower.", "r²SCAN": -2.3, "HSE06": -2.25, "DD-PBE0": -2.78, "HISS": -2.85, "HSE06, relaxed": -2.27}]}]}